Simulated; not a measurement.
{"property": "capture of carriers at a defect's level", "host": "4H-SiC", "formula": "SiC", "space_group": "P6_3mc", "defect": "C on a site of Si next to F on a site of C", "symbol": "C_Si–F_C", "level": "(0/-1)", "series": ["Capture at the levels of C_Si–F_C in 4H-SiC", "Capture at the (0/-1) level of C_Si in 4H-SiC, alone and with a neighbouring defect", "Capture at the (0/-1) level of F_C in 4H-SiC, alone and with a neighbouring defect"], "method": "Every value is calculated by DFT, and not measured, in our plane-wave PAW DFT code. Each is under its method's name: the screened hybrid HSE06; DD-r²SCAN, which is r²SCAN with a share of 1/ε∞ = 0.151 of unscreened exact exchange; the middle-range hybrid HISS; or plain r²SCAN, whose gap is too narrow. The cell has 160 sites, on r²SCAN's lattice, with a shifted 2×2×2 k-mesh and smooth cutoffs centred on 510 eV (HSE06 and HISS) and 570 eV (DD-r²SCAN and r²SCAN). Each charge's start came from a search of many sites, shapes and spins in r²SCAN and HSE06, on an earlier build. HSE06 relaxed those starts. To find two states that a downhill path joins, one charge's structure is then given the other charge and relaxed. Each method relaxed both states at those spins, and followed each along the line through the minima, with closed shells kept unpolarised. Lower electronic states were searched for at both minima's structures, and not at the other points. The points take a looser SCF tolerance than the default, which moved a test's energy by under 0.2 meV. Where the carrier leaves its orbital on the defect, the difference of the two curves is extended as a straight line. Levels have Kumagai and Oba's correction (Phys. Rev. B 89, 195205), and count from that method's own band edges. The ions beyond the cell are added, as a second vibration that a point charge displaces, to the relaxation energies, Huang–Rhys factors, light, barriers and cross-sections. Cross-sections follow Alkauskas, Yan and Van de Walle (Phys. Rev. B 90, 075202), on each method's anharmonic curves. All take HSE06's electron–phonon coupling with the bands within 26 meV of the edge, uncorrected for the cell's charge, and a point charge's Sommerfeld factor at HSE06's harmonic mean mass. That analysis is by our own code. There is no spin–orbit coupling, dispersion term, vibrational entropy or narrowing of the gap by vibrations.", "lab_check": {"result": "This kind missed most of the marks that were set before it was compared with measurements. Only its levels passed. The figures are HSE06's, mostly for Si, Ge and GaN, and no gate oxide or silicon nitride was checked.", "levels": "Passed in HSE06 and DD-r²SCAN, and missed in the other two. 55 of 57 were found, and missed by 0.13 eV on average (10% of the gap), and by up to 0.67. DD-r²SCAN's missed by 0.13, HISS's by 0.18 and r²SCAN's by 0.28. Differences within a host missed by 0.14 eV, which is 90% of their mean size, though those over 0.2 eV had the right sign in 93% of pairs. The only three in oxides (Ga₂O₃ and ZnO) were all about 0.4 eV too shallow (34 to 71% of their depth). HSE06's gaps of GaN and AlN are 8% too narrow, and the other hybrids' 5 to 16% too wide. Oxides' gaps may be further off.", "relaxation_energies": "Missed. 20 were too large by 0.17 eV on average (53% of the measured mean), as an offset and not a factor, and the other hybrids' were larger still. In GaN about 0.07 eV of that comes from how the measured ones are defined. Changes within a host were good to 28%, and those over 0.1 eV had the right sign in 96% of pairs. Ten phonon energies were 37% too low, largely as they leave out the ions beyond the cell.", "light": "Missed. All 16 energies were too low, by 0.45 eV on average (17%; DD-r²SCAN's missed by 12% and HISS's by 11%) and by up to 1.3 in ZnO, though changes over 0.2 eV within a host all had the right sign. Ten widths in GaN were within 11% on average, but their order was unreliable.", "cross_sections": "Missed badly. 30 of 44 got a value. The 16 that release under three times their relaxation energy were off by a median factor of 10, and by up to 10⁵. The other 14 were off by a median factor of about 6,000, and by up to 10¹⁰ or more, nearly all too low, as were all 7 at attractive centres.", "barriers": "Missed. The cross-sections' own had a value for only 11, which missed by 0.02 eV on average, or as much as their size. Of the 16 classical barriers on the curves, 8 were under 0.1 eV, and the rest were 0.12 to 2.3 eV. So a high barrier or a small cross-section here doesn't show that the real capture is slow."}, "known_error": "A random sample, of 69 levels of 25 defects, was repeated in HSE06 in a cell about twice as large, at one k-point. In gaps over 2 eV the levels moved by 0.3% of the gap on average, the relaxation energies by 1.5% of their mean and the barriers by 5% of theirs. In narrower gaps those were 1.3%, 7% and 27%, the last mostly in a few cases. Cross-sections typically moved under twofold, but at worst by over 10⁵ (in Ge). By the later, fuller set of those repeats, about one in nine distances between the minima, and one in seven Huang–Rhys factors, moved by 10% or more. Searching 26 crossings in all coordinates changed their barriers by about 20% of their mean, and lowered 5 by over 0.1 eV. In a small cell, VASP's HSE06 repeated 172 sums of the two relaxation energies to 0.3% of their mean in the wider gaps, and to 0.5% in the narrower. In one more it ended in another electronic state, and was 55% higher. A barrier that rests on an extended curve is rough. Searching 61 defects again, with three times the random moves, found a lower state at 7 of their 183 stable charges (4%).", "definitions": "Q is the mass-weighted distance along the straight line from the higher charge's minimum (x = 0) to the lower's (x = 1). A charge's relaxation energy is its energy at the other's structure above its own minimum. Its phonon energy is from the cell's curvature along Q about that minimum, and its Huang–Rhys factor counts the phonons in its relaxation. A barrier on the curves is the least classical energy at which the two states meet, with the carrier at its band's edge. Tunnelling or a crossing off the line can make a real activation energy far lower, and a repulsive centre's field adds to it. Marcus's is (released − λ)²/4λ, for the mean relaxation energy λ, where the two are within twofold. A capture is inverted if it releases more than the final charge's relaxation energy. Light's energies are vertical ones, between the level and that band's edge. They're given where they lie in the gap and both charges keep the carrier on the defect, and don't show that it glows. A width is at half height, for a Gaussian. It takes one vibration along the line for all those in the cell, and so is narrower than they would give wherever soft and stiff ones both take part. A cross-section is for direct capture by many phonons alone, into one final structure, and is the coefficient over √(3kT/m), with the density-of-states mass. It leaves out capture through excited or hydrogen-like states, other vibrations, Auger capture and light, so a real one can be far larger. The carrier is taken to be in its band, though many oxides trap holes by themselves. A host's atom between the sites, with an empty site beside it, has sometimes just swung aside by about 1 Å, with its bonds whole. A small v is a vacancy.", "notes_with_values_in_HSE06_unless_they_name_another_method": ["Some of these results are doubtful; see the notes after them."], "band_gap_eV": {"HSE06": 3.14, "DD-r²SCAN": 3.5, "HISS": 3.68, "r²SCAN": 2.61}, "level_above_valence_band_eV": {"HSE06": 2.89, "DD-r²SCAN": 3.13, "HISS": 3.36, "r²SCAN": 2.52}, "distance_between_the_minima_u½Å": {"HSE06": 1.11, "DD-r²SCAN": 1.22, "HISS": 1.23, "r²SCAN": 1.12}, "longest_move_of_an_atom_Å": {"HSE06": 0.22, "DD-r²SCAN": 0.24, "HISS": 0.25, "r²SCAN": 0.22}, "part_of_each_relaxation_energy_from_ions_beyond_the_cell_eV": 0.09, "states": [{"charge": 0, "net_spin_μB": 1, "structure_in_HSE06": "One F lies 0.77 Å from a 4-fold site of C, with 1 Si at 1.61 Å. One C lies 0.58 Å from a 4-fold site of Si, with 3 C at 1.57 Å. Those two atoms are 2.40 Å apart.", "relaxation_energy_eV": {"HSE06": 0.64, "DD-r²SCAN": 0.75, "HISS": 0.8, "r²SCAN": 0.62}, "phonon_energy_meV": {"HSE06": 60, "DD-r²SCAN": 60, "HISS": 62, "r²SCAN": 59}, "Huang_Rhys_factor": {"HSE06": 9.9, "DD-r²SCAN": 12.0, "HISS": 12.0, "r²SCAN": 9.6}}, {"charge": -1, "net_spin_μB": 0, "structure_in_HSE06": "One F lies 0.79 Å from a 4-fold site of C, with 1 Si at 1.61 Å. One C lies 0.80 Å from a 4-fold site of Si, with 3 C at 1.60 Å. Those two atoms are 2.55 Å apart.", "relaxation_energy_eV": {"HSE06": 0.38, "DD-r²SCAN": 0.42, "HISS": 0.46, "r²SCAN": 0.34}, "phonon_energy_meV": {"HSE06": 48, "DD-r²SCAN": 49, "HISS": 52, "r²SCAN": 46}, "Huang_Rhys_factor": {"HSE06": 6.7, "DD-r²SCAN": 7.5, "HISS": 7.9, "r²SCAN": 6.3}}], "electron_capture": {"reaction": "C_Si–F_C(0) + e⁻ → C_Si–F_C(-1)", "centre": "neutral", "energy_released_eV": {"HSE06": 0.25, "DD-r²SCAN": 0.38, "HISS": 0.32, "r²SCAN": 0.09}, "barrier_on_the_curves_eV": {"HSE06": 0.02, "DD-r²SCAN": 0.0, "HISS": 0.02, "r²SCAN": 0.07}, "Marcus's_barrier_eV": {"HSE06": 0.03, "DD-r²SCAN": 0.02, "HISS": 0.04, "r²SCAN": 0.08}, "absorbed_light_that_frees_the_carrier_eV": {"HSE06": 0.89, "DD-r²SCAN": 1.12, "HISS": 1.13, "r²SCAN": 0.71}, "direct_multiphonon_cross_section_at_300_K_cm²": {"HSE06": 1.5e-14, "DD-r²SCAN": 2.7e-14, "HISS": 1.7e-14, "r²SCAN": 2.2e-15}, "its_range_among_the_hybrids_in_decades": 0.3, "in_HSE06": {"coupling_eV_per_u½Å": 0.092, "coupling_taken_at": "C_Si–F_C(-1)", "Sommerfeld_factor_at_300_K": 1.0, "coefficient_at_300_K_cm³_per_s": 2.9e-07, "cross_section_cm²": {"150 K": 2.2e-14, "450 K": 1.1e-14}, "its_activation_energy_near_300_K_eV": -0.02}}, "hole_capture": {"reaction": "C_Si–F_C(-1) + h⁺ → C_Si–F_C(0)", "centre": "attractive", "energy_released_eV": {"HSE06": 2.89, "DD-r²SCAN": 3.13, "HISS": 3.36, "r²SCAN": 2.52}, "barrier_rests_on_an_extended_curve_in": "HSE06, DD-r²SCAN, HISS and r²SCAN", "Marcus's_barrier_eV": {"HSE06": "over 2.5", "DD-r²SCAN": "over 2.5", "HISS": "over 2.5", "r²SCAN": 2.17}, "emitted_light_eV": {"HSE06": 2.25, "DD-r²SCAN": 2.38, "HISS": 2.55, "r²SCAN": 1.9}, "its_width_at_0_K_eV": {"HSE06": 0.56, "DD-r²SCAN": 0.6, "HISS": 0.62, "r²SCAN": 0.55}, "doubts_on_the_cross_section": "In HSE06 the capture releases over three times its relaxation energy, where one vibration gives far too little, and other routes usually take over. An attractive centre often captures much faster through its hydrogen-like states.", "direct_multiphonon_cross_section_at_300_K_cm²": {"HSE06": 1.1e-23, "DD-r²SCAN": 5.5e-24, "HISS": 1.1e-24, "r²SCAN": 9.1e-22}, "its_range_among_the_hybrids_in_decades": 1.0, "in_HSE06": {"coupling_eV_per_u½Å": 0.013, "coupling_taken_at": "C_Si–F_C(0)", "Sommerfeld_factor_at_300_K": 13.0, "coefficient_at_300_K_cm³_per_s": 1e-16, "cross_section_cm²": {"150 K": 3.1e-24, "450 K": 8.1e-23}, "its_activation_energy_near_300_K_eV": 0.1}}, "agreement_between_methods": {"the_level_lies": {"in the gap's upper half": "HSE06, DD-r²SCAN, HISS and r²SCAN"}, "the_lower_barrier_on_the_curves_is": {"the electron's": "HSE06, DD-r²SCAN, HISS and r²SCAN"}, "the_electron's_capture_is": {"not inverted": "HSE06, DD-r²SCAN, HISS and r²SCAN"}, "the_hole's_capture_is": {"inverted": "HSE06, DD-r²SCAN, HISS and r²SCAN"}, "range_of_λ_among_the_hybrids_as_percent_of_its_mean": 21}, "atoms_in_HSE06": {"orbital_that_takes_the_carrier": "By Löwdin's projections at x = 0.5 and one k-point, which can make like atoms differ, it has 48% on C1 (mostly p), and 5% on the half of the atoms that is furthest from the defect.", "bonds_and_near_distances_that_change_most_Å_from_0_to_-1": ["Si4–C5 1.886 → 1.949", "Si5–C6 1.896 → 1.957", "Si4–C2 1.897 → 1.856", "Si5–C3 1.898 → 1.857", "Si6–C2 1.953 → 1.912", "Si7–C3 1.953 → 1.913"], "columns": "atom | place at x = 0, in Å from the defect's middle | move to x = 1, in Å | moments at x = 0 and 1, in μB | Bader charges likewise", "nearest_atoms": ["F1 | 0.00 0.95 -0.73 | 0.00 -0.05 0.01 | 0.02 0.00 | -0.94 -0.94", "C1 | 0.00 -0.95 0.73 | 0.00 -0.22 0.05 | 0.47 0.00 | -0.05 -0.27", "C2 | 1.35 -1.28 0.01 | 0.03 0.00 -0.03 | 0.04 0.00 | -2.05 -2.17", "C3 | -1.35 -1.29 0.01 | -0.03 0.00 -0.03 | 0.04 0.00 | -2.05 -2.17", "C4 | 0.00 -0.51 2.24 | 0.00 -0.02 0.00 | 0.03 0.00 | -2.03 -2.10", "Si1 | 0.00 1.32 -2.30 | 0.00 -0.01 0.02 | 0.00 0.00 | 3.00 3.00", "Si2 | -1.37 2.37 0.64 | 0.00 0.00 -0.01 | 0.01 0.00 | 2.17 2.17", "Si3 | 1.38 2.38 0.64 | 0.00 0.00 0.00 | 0.01 0.00 | 2.17 2.15", "Si4 | 1.52 -3.09 0.56 | -0.06 0.05 0.01 | 0.04 0.00 | 2.84 2.84", "Si5 | -1.52 -3.10 0.56 | 0.06 0.05 0.01 | 0.04 0.00 | 2.84 2.84", "Si6 | 1.49 -1.29 -1.94 | 0.01 0.00 0.01 | 0.02 0.00 | 2.82 2.83", "Si7 | -1.49 -1.29 -1.94 | -0.01 0.00 0.01 | 0.02 0.00 | 2.82 2.83", "C5 | 3.07 -3.94 -0.08 | -0.02 0.00 0.01 | 0.02 0.00 | -2.87 -2.86", "C6 | -3.08 -3.96 -0.09 | 0.01 0.00 0.01 | 0.01 0.00 | -2.86 -2.85"]}, "curves_in_HSE06": {"columns": "x | Q in u½Å | the cell's energy in eV above its own minimum, of C_Si–F_C(0) | of C_Si–F_C(-1). Brackets mark a point that the curve leaves out, as one charge's electrons are changing their state there or before it, and a dash one that wasn't obtained.", "points": ["-2.07 | -2.30 | 2.610 | 3.220", "-1.55 | -1.73 | 1.417 | 2.075", "-1.04 | -1.16 | 0.616 | 1.248", "-0.51 | -0.57 | 0.142 | 0.653", "0.00 | 0.00 | 0.000 | 0.288", "0.25 | 0.28 | 0.033 | 0.167", "0.50 | 0.56 | 0.135 | 0.077", "0.75 | 0.84 | 0.306 | 0.020", "1.00 | 1.11 | 0.553 | 0.000", "1.67 | 1.86 | 1.599 | 0.187", "2.16 | 2.40 | (2.693) | 0.649", "2.62 | 2.91 | (3.678) | 1.437", "3.07 | 3.42 | – | 2.633"]}, "host_crystal": {"primitive_cell_Å": ["3.0779 0.0000 0.0000", "-1.5390 2.6655 0.0000", "0.0000 0.0000 10.0772"], "supercell_matrix": [[0, 4, 0], [2, -1, -1], [-5, -2, 0]], "nearest_image_Å": 12.3, "means_over_directions_in_r²SCAN": {"optical_permittivity": 6.64, "static_permittivity": 10.0, "mean_longitudinal_optical_phonon_meV": 121}, "masses_of_one_band_and_valley_in_HSE06": {"electron": {"density_of_states": 0.35, "harmonic_mean": 0.34}, "hole": {"density_of_states": 1.6, "harmonic_mean": 0.68}}}, "notes_on_the_results": {"notes_with_values_in_HSE06_unless_they_name_another_method": ["When the lowest C_Si–F_C(-1) was given a hole, it relaxed to a state 0.15 eV above the lowest C_Si–F_C(0)."]}, "run_times": ["HSE06 relaxation and search for lower electronic states in our DFT code, 4 runs (160 atoms): 26 to 32 s each on one H100.", "HSE06 in our DFT code: both charges' relaxations, the points of both curves, and the searches for lower electronic states (160 atoms): 203 s on one H100.", "HSE06 relaxation of the perfect supercell, and band edges in the primitive cell, in our DFT code (160 atoms): 17 s on one H200.", "HSE06 electron–phonon couplings with the band edges in our DFT code (160 atoms): 151 s on one H100.", "DD-r²SCAN in our DFT code: both charges' relaxations, the points of both curves, and the searches for lower electronic states (160 atoms): 278 s on one H100.", "DD-r²SCAN relaxation of the perfect supercell, and band edges in the primitive cell, in our DFT code (160 atoms): 17 s on one H200.", "HISS in our DFT code: both charges' relaxations, the points of both curves, and the searches for lower electronic states (160 atoms): 257 s on one H100.", "HISS relaxation of the perfect supercell, and band edges in the primitive cell, in our DFT code (160 atoms): 24 s on one H200.", "r²SCAN in our DFT code: both charges' relaxations, the points of both curves, and the searches for lower electronic states (160 atoms): 1,494 s on 32 vCPUs (Intel Xeon 6975P-C).", "r²SCAN relaxation of the perfect supercell, and band edges in the primitive cell, in our DFT code (160 atoms): 28 s on 32 vCPUs (AMD EPYC)."]}